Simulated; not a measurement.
{"material": "amorphous Sn₁₁Te₈₉", "nominal_atomic_percent": {"Sn": 11.0, "Te": 89.0}, "how_its_cells_were_made": "A learned potential (a NEP) cooled 6 melts of about 100 atoms (starting temperature 1200 K) at 0.7 K/ps, under 0.3 GPa, and another, PET-MAD, annealed them. VASP, in r²SCAN+rVV10 without spin, then relaxed each glass's atoms and volume at 0 K. The melts were cooled under a load, which was chosen to bring six trial glasses near their measured densities. So fast a quench leaves more disorder than a real glass has, and the composition may really crystallise or unmix.", "cell": "Number 3 of 6. One cell's values scatter about the glass's.", "atoms_in_the_cell": {"Sn": 11, "Te": 89}, "structure": {"method": "A learned potential's quench, last relaxed in r²SCAN+rVV10 by our DFT code.", "cubic_cell_side_angstrom": 15.343, "positions_angstrom": {"Sn": [[4.95, 9.92, 1.6], [13.33, 12.83, 7.08], [9.37, 5.32, 2.66], [7.22, 15.04, 14.68], [2.77, 11.33, 6.7], [12.06, 11.46, 13.89], [5.92, 3.21, 13.01], [6.18, 8.83, 7.48], [1.71, 15.24, 7.44], [8.67, 10.47, 11.35], [1.12, 14.25, 3.61]], "Te": [[2.0, 11.58, 2.29], [11.87, 1.69, 7.91], [9.5, 0.64, 8.87], [10.34, 3.89, 4.89], [12.04, 14.66, 3.85], [0.74, 1.49, 9.71], [3.82, 6.8, 3.01], [15.22, 12.81, 14.61], [15.17, 0.8, 5.47], [7.8, 1.13, 12.1], [13.03, 5.78, 8.32], [9.4, 9.82, 6.27], [4.59, 9.46, 5.07], [11.06, 9.85, 2.06], [11.4, 6.41, 0.97], [10.72, 12.38, 5.04], [5.19, 11.78, 8.3], [11.49, 13.95, 1.18], [6.23, 6.72, 14.11], [3.39, 13.96, 5.35], [6.44, 11.75, 5.36], [12.43, 3.14, 10.26], [7.46, 8.24, 0.74], [5.02, 1.34, 0.41], [6.16, 14.13, 2.11], [5.42, 2.91, 3.68], [8.48, 11.95, 8.73], [8.72, 12.45, 14.77], [12.18, 3.88, 0.18], [14.86, 5.9, 3.1], [13.36, 2.6, 2.35], [9.4, 1.24, 0.72], [13.68, 10.39, 11.59], [14.17, 12.4, 4.22], [6.58, 10.92, 13.33], [2.51, 10.8, 10.95], [1.35, 7.0, 6.26], [2.86, 2.65, 4.79], [8.59, 4.97, 13.54], [0.91, 10.37, 4.56], [14.77, 6.47, 10.32], [1.41, 7.35, 1.7], [11.08, 9.02, 8.48], [12.21, 1.0, 12.08], [9.69, 5.9, 6.68], [5.32, 4.15, 10.32], [3.88, 2.24, 7.34], [9.67, 5.85, 11.04], [0.75, 12.72, 8.43], [6.95, 5.94, 6.29], [6.46, 14.67, 10.4], [8.07, 7.88, 9.97], [3.73, 0.84, 13.12], [4.11, 4.34, 1.63], [13.82, 5.1, 12.65], [7.44, 11.61, 2.63], [11.02, 12.93, 9.39], [10.19, 9.04, 13.44], [2.32, 4.37, 13.83], [3.98, 7.2, 8.63], [13.77, 9.95, 1.56], [14.14, 7.92, 14.98], [14.42, 3.76, 6.8], [0.47, 9.31, 13.08], [8.5, 13.94, 5.94], [14.14, 7.63, 5.24], [0.67, 14.29, 12.43], [10.11, 13.03, 12.2], [0.11, 2.9, 13.06], [7.78, 3.55, 1.05], [7.79, 2.63, 7.97], [0.82, 3.04, 2.07], [10.8, 8.19, 4.33], [13.55, 9.89, 7.53], [6.23, 0.99, 6.3], [1.82, 0.53, 1.29], [1.29, 3.9, 8.44], [3.19, 5.58, 11.5], [1.77, 8.85, 8.44], [3.59, 8.36, 14.49], [4.92, 13.53, 13.05], [4.48, 9.17, 11.94], [13.73, 14.39, 10.85], [14.14, 14.96, 0.7], [4.07, 12.77, 0.34], [3.81, 0.36, 10.12], [11.97, 7.95, 11.56], [7.16, 6.94, 3.41], [8.53, 0.14, 3.4]]}}, "density": {"method": "The volume that VASP's r²SCAN+rVV10 gave after the learned potential's quench.", "known_error": "It was about 4% under the measured density in 32 chalcogenide glasses and films.", "g_per_cm3": 5.82}, "thermal_conductivity": {"method": "Calculated by the harmonic theory of Allen and Feldman, in r²SCAN+rVV10 without spin, by our plane-wave PAW DFT code. That relaxed the cell's atoms again at its volume, to 0.003 eV/Å, and found its force constants by perturbation theory, at 300 eV and Γ. They were interpolated to 4×4×4 wavevectors. The long-ranged forces of the Born charges are left out in this cell, where the filled and empty levels at that k-point, which may be a defect's, lie within 0.5 eV, and the levels there are smeared by 0.05 eV. A mode's diffusivity sums its couplings to the others by the heat flux, and we gave that sum's delta function a Gaussian's standard deviation of 0.25 meV, which is four spacings of the lower half of the modes. The modes have Bose–Einstein statistics, and the structure is frozen at every temperature. Anharmonicity, the long free paths of sound waves, any electrons' heat and a film's interfaces are left out.", "known_error": "It usually reads low, and it failed its check on changes. For about 35 chalcogenide glasses and films at room temperature, it gave a median of about 0.75 of the measured value, and 0.6 to 1.15 for eight in ten. Most bulk selenides read about 0.7, as did Ge₂Sb₂Te₅, the best-measured film, while one laboratory's films and two Te-rich glasses mostly read high. It followed the changes among bulk Ge–Ga–Se glasses, but among like tellurides it did worse than assuming none. Other temperatures are unchecked, and many such glasses soften or crystallise below 600 K.", "cautions": ["Some of these results are doubtful; see the notes after them."], "at_300_k_w_per_m_k": 0.144, "along_x_y_and_z_at_300_k_w_per_m_k": [0.149, 0.131, 0.152], "by_temperature_w_per_m_k": {"100 K": 0.136, "150 K": 0.141, "200 K": 0.143, "250 K": 0.144, "300 K": 0.144, "400 K": 0.145, "500 K": 0.145, "600 K": 0.145}, "notes_on_the_results": {"cautions": ["In this cell, some interpolated modes away from Γ are imaginary, and are left out."]}}, "run_times": ["r²SCAN+rVV10 relaxation, perturbation theory and Allen–Feldman sums in our DFT code (100 atoms): 3,291 s on 16 vCPUs (AMD EPYC)."]}